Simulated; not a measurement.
{"series": "Knocking Si, kicked with any ligands of its own, off β-Si₃N₄(0001) with 6.0 NH₂ and 6.0 NH per nm², along the normal, after a modification (NH₂ replaced by Br)", "what_changes": "the coverage, and with it the site", "about": "These values are gathered from the members' own records, and the series may have further members that aren't given here. A pair of members is compared in the methods that have both. The methods disagree on it if two put it in opposite orders, each by more than any stated margin, and it's otherwise too close to tell if one is within that margin. Signs are counted likewise. A percentage is null where the mean size is within the margin. Agreement between methods doesn't show that they're right.", "quantities": [{"quantity": "the least kick that takes it off, in eV", "methods_and_checks": ["Molecular dynamics in r²SCAN in VASP, on few k-points, with each threshold found to within 3%. Where surfaces are compared, each has one site, chosen for its few bonds to the host, and beside a foreign atom if any is. It needn't be the easiest site. A group's atoms all get the same velocity, and the threshold for a recoil of just one of them could be quite different. A sample was searched again in other functionals. Three thresholds in r²SCAN were checked against electron-beam damage. A threshold's largest part is the energy to free an atom, which was checked by 24 elements' cohesive energies, without zero-point or spin–orbit terms. In r²SCAN those are a mean of 0.36 eV (6%) off, and the differences between elements 0.51 eV (25%), of which 94% have the right sign. The three thresholds meet the marks that were set beforehand, and those differences miss theirs, of 20%. Neither check has a surface of this sort, so it's unchecked."], "members": [{"member": "none: Si(NH₂) from atom 84, with 3 bonds to N", "note": "After a weaker kick it comes back while moving fast sideways, and might then bounce off.", "r²SCAN": 21.5}, {"member": "1 in the cell, or 0.7 per nm²: SiBr from atom 106, with 3 bonds to N", "note": "Si leaves. A weaker kick tears the group apart, so this doesn't show how strongly its leading atom is held. Its own record lists doubts.", "r²SCAN": 62.5}]}, {"quantity": "the frozen removal energy, in eV", "methods_and_checks": ["In VASP, on few k-points. The energy to take the kicked atoms far away with every atom frozen, theirs and the slab's, as single points on the r²SCAN structure. The slab and the free atoms are each neutral, and each the lowest that a few starting spins led to. The other methods start from r²SCAN's electronic states, and only rVV10 has long-range dispersion. Nothing relaxes, so it's more than a desorption energy. It can't be measured."], "members": [{"member": "none: Si(NH₂) from atom 84, with 3 bonds to N", "r²SCAN": 12.71, "r²SCAN+rVV10": 13.03, "PBEsol": 12.95, "RPBE": 11.32, "HSE06": 12.89}, {"member": "1 in the cell, or 0.7 per nm²: SiBr from atom 106, with 3 bonds to N", "note": "Its own record lists doubts.", "r²SCAN": 12.69, "r²SCAN+rVV10": 13.04, "PBEsol": 12.94, "RPBE": 11.27, "HSE06": 12.83}], "agreement": {"margin": 0.1, "all methods": {"on_each_member's_sign": {"agree": 2, "disagree": 0}, "on_each_pair's_order": {"agree": 0, "disagree": 0, "too_close_to_tell": 1}}, "r²SCAN+rVV10 against r²SCAN": {"on_each_member's_sign": {"agree": 2, "disagree": 0}, "on_each_pair's_order": {"agree": 0, "disagree": 0, "too_close_to_tell": 1}, "mean_difference": 0.335, "mean_absolute_difference_as_percent_of_the_mean_size": 2.6, "mean_absolute_difference_in_changes_between_members_as_percent_of_their_mean_size": null}, "PBEsol against r²SCAN": {"on_each_member's_sign": {"agree": 2, "disagree": 0}, "on_each_pair's_order": {"agree": 0, "disagree": 0, "too_close_to_tell": 1}, "mean_difference": 0.245, "mean_absolute_difference_as_percent_of_the_mean_size": 1.9, "mean_absolute_difference_in_changes_between_members_as_percent_of_their_mean_size": null}, "RPBE against r²SCAN": {"on_each_member's_sign": {"agree": 2, "disagree": 0}, "on_each_pair's_order": {"agree": 0, "disagree": 0, "too_close_to_tell": 1}, "mean_difference": -1.41, "mean_absolute_difference_as_percent_of_the_mean_size": 11.1, "mean_absolute_difference_in_changes_between_members_as_percent_of_their_mean_size": null}, "HSE06 against r²SCAN": {"on_each_member's_sign": {"agree": 2, "disagree": 0}, "on_each_pair's_order": {"agree": 0, "disagree": 0, "too_close_to_tell": 1}, "mean_difference": 0.16, "mean_absolute_difference_as_percent_of_the_mean_size": 1.3, "mean_absolute_difference_in_changes_between_members_as_percent_of_their_mean_size": null}}}]}